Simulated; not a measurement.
{"material": "amorphous Si₆₄H₂₇N₉ at 2.093 g/cm³", "nominal_atomic_percent": {"H": 27.0, "N": 9.0, "Si": 64.0}, "how_its_cells_were_made": "Learned potentials (NEPs) cooled 6 melts of about 122 atoms (starting temperature 2600 to 3000 K) at 6.6 to 96 K/ps, at the stated density. Of several coolings of each, the amorphous one of lowest energy was annealed by the learned potential PET-MAD. The amorphous ones were 6 from NEP89. VASP, in r²SCAN+rVV10 without spin, then relaxed each glass's atoms at 0 K. Springs hindered gas molecules from forming while it was hot. The density is an input. So fast a quench leaves far more dangling bonds than a real film has, and the composition may really crystallise or unmix.", "cell": "Number 1 of 6. One cell's values scatter about the glass's.", "atoms_in_the_cell": {"H": 33, "N": 11, "Si": 78}, "structure": {"method": "A learned potential's quench, last relaxed in r²SCAN+rVV10 by our DFT code.", "cubic_cell_side_angstrom": 12.357, "positions_angstrom": {"H": [[9.51, 2.64, 9.08], [10.19, 2.59, 0.91], [1.31, 0.31, 7.52], [5.34, 5.96, 10.29], [7.49, 6.24, 11.49], [1.68, 8.6, 5.41], [6.79, 10.15, 4.44], [8.85, 12.14, 7.87], [6.29, 8.12, 4.72], [5.12, 1.75, 9.25], [6.96, 4.94, 1.04], [4.36, 11.08, 5.33], [5.43, 12.16, 9.95], [2.02, 11.0, 6.06], [6.56, 1.12, 6.63], [4.36, 11.14, 11.19], [5.08, 10.28, 3.36], [8.68, 1.77, 11.58], [5.38, 5.17, 12.0], [6.11, 3.11, 10.99], [2.07, 10.87, 10.64], [0.96, 7.31, 4.27], [1.49, 0.69, 0.98], [6.06, 8.94, 6.56], [7.55, 11.18, 6.08], [6.35, 0.21, 12.24], [2.86, 8.78, 9.6], [3.5, 7.93, 4.4], [8.08, 3.21, 7.68], [11.38, 0.55, 7.98], [6.4, 11.86, 7.81], [11.32, 1.06, 5.85], [10.04, 4.15, 11.06]], "N": [[7.41, 5.54, 8.79], [10.11, 4.96, 7.87], [9.76, 6.53, 10.2], [9.28, 4.34, 11.71], [5.41, 9.71, 8.95], [0.65, 8.74, 7.75], [3.81, 11.89, 7.8], [2.06, 6.77, 7.47], [3.52, 9.2, 6.98], [8.93, 7.49, 7.67], [4.93, 6.99, 7.96]], "Si": [[10.53, 3.31, 8.22], [7.14, 3.61, 1.74], [1.14, 6.92, 1.24], [5.02, 8.67, 7.59], [2.55, 8.08, 10.87], [8.66, 9.03, 8.51], [11.9, 10.02, 7.89], [3.94, 8.66, 0.35], [9.61, 8.73, 4.57], [5.29, 11.43, 8.69], [2.71, 1.34, 5.04], [10.59, 2.49, 5.97], [0.12, 4.82, 1.21], [9.05, 6.09, 8.68], [0.44, 8.32, 11.82], [4.01, 6.66, 3.8], [3.42, 6.72, 1.57], [3.97, 5.05, 0.11], [0.17, 12.15, 8.6], [6.69, 8.89, 9.9], [10.58, 9.46, 9.68], [5.52, 3.13, 9.62], [1.99, 3.58, 4.62], [6.51, 11.44, 0.85], [0.49, 8.08, 3.08], [8.73, 4.15, 3.37], [7.64, 5.55, 4.87], [10.92, 1.22, 1.33], [6.2, 9.23, 12.32], [2.04, 8.38, 6.81], [8.63, 10.9, 7.06], [12.01, 4.19, 5.06], [7.2, 8.06, 1.83], [9.3, 11.04, 10.88], [0.38, 7.03, 8.1], [10.62, 10.38, 5.95], [4.97, 3.01, 2.45], [6.51, 1.84, 5.33], [9.76, 9.85, 0.53], [6.11, 6.65, 9.24], [0.24, 4.98, 11.13], [0.75, 1.42, 2.05], [3.44, 10.82, 6.46], [11.27, 12.16, 4.66], [9.34, 7.59, 1.08], [10.65, 7.36, 2.99], [11.14, 12.16, 11.85], [2.49, 5.7, 10.83], [3.43, 2.92, 0.73], [0.07, 3.14, 9.6], [1.05, 10.32, 2.58], [2.99, 11.59, 11.56], [2.55, 1.51, 11.26], [4.84, 11.48, 2.51], [3.61, 4.42, 9.23], [6.0, 4.1, 5.83], [8.69, 2.96, 0.13], [8.96, 6.07, 11.65], [4.83, 1.12, 3.81], [3.02, 10.62, 1.32], [3.57, 5.93, 7.48], [8.52, 11.21, 2.02], [9.23, 7.01, 6.02], [12.04, 10.29, 0.61], [1.74, 3.49, 2.24], [7.79, 9.64, 3.48], [0.3, 1.07, 10.63], [10.93, 5.0, 3.06], [2.86, 0.95, 7.45], [11.18, 5.81, 6.67], [11.49, 7.09, 10.24], [3.82, 4.94, 5.36], [8.72, 2.14, 4.54], [2.32, 2.56, 9.1], [9.65, 0.53, 3.12], [6.9, 4.04, 8.02], [1.06, 12.35, 3.86], [6.27, 7.02, 3.71]]}}, "density": {"method": "It's an input.", "g_per_cm3": 2.09}, "pressure": {"method": "The static pressure at that density, in r²SCAN+rVV10 by our DFT code.", "known_error": "It was within 1.5 GPa of VASP's in 19 films. It depends on the quench, and isn't a prediction of a deposited film's stress.", "gpa": 0.8}, "thermal_conductivity": {"method": "Calculated by the harmonic theory of Allen and Feldman, in r²SCAN+rVV10 without spin, by our plane-wave PAW DFT code. That relaxed the cell's atoms again at its volume, to 0.003 eV/Å, and found its force constants by perturbation theory, at 500 eV and the k-point (¼, ¼, ¼). They were interpolated to 4×4×4 wavevectors. The long-ranged forces of the Born charges are left out in this cell, where the filled and empty levels at that k-point, which may be a defect's, lie within 0.5 eV, and the levels there are smeared by 0.05 eV. A mode's diffusivity sums its couplings to the others by the heat flux, and we gave that sum's delta function a Gaussian's standard deviation of 1.2 meV, which is four spacings of the lower half of the modes. The modes have Bose–Einstein statistics, and the structure is frozen at every temperature. Anharmonicity, the long free paths of sound waves, any electrons' heat and a film's interfaces are left out.", "known_error": "It failed its check, and can read far too low. For 17 films of silicon nitride, silicon and carbon at room temperature, it gave a median 0.7 of the measured value, and 0.4 to 1.0 for eight in ten. It told them apart no better than one constant does. Hydrogenated silicon came out at a third of the measured value, and a bulk diamond-like carbon at under a tenth. Three carbon films read 0.8 to 1.5 at room temperature, and 0.4 to 0.9 at 100 K.", "at_300_k_w_per_m_k": 0.578, "along_x_y_and_z_at_300_k_w_per_m_k": [0.598, 0.591, 0.544], "by_temperature_w_per_m_k": {"100 K": 0.345, "150 K": 0.451, "200 K": 0.514, "250 K": 0.553, "300 K": 0.578, "400 K": 0.607, "500 K": 0.622, "600 K": 0.63}}, "run_times": ["r²SCAN+rVV10 relaxation, perturbation theory and Allen–Feldman sums in our DFT code (122 atoms): 1,581 s on 16 vCPUs (AMD EPYC)."]}